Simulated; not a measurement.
{"formula": "AlVTe2O8", "space_group": "P2_1/c", "property": "relaxed structure and ground state", "method": {"name": "MS2", "program": "VASP 6.6.1", "in_general": "The crystal is relaxed with density functional theory in VASP, a plane-wave PAW code, using MS2, a meta-GGA functional, with spin. DFT starts from a learned potential's guess (PET-MAD or PET-OMat) where that lies near the starting structure, and from the starting structure too where the guess goes far. A few collinear magnetic orders are tried wherever a moment survives, and the relaxation keeps the starting symmetry unless such an order lowers it. All this is at 0 K, for perfectly ordered crystals, without zero-point energy, spin–orbit coupling, a Hubbard U or long-range dispersion forces. VASP gives the energies, forces and stresses, and our own optimiser moves the atoms and the cell, with the stress corrected for the finite cutoff. In our tests, runs on one structure settled in states up to 0.17 eV per atom apart, and volumes were up to 8% too small."}, "structure": {"cell": {"a": 7.964, "b": 4.826, "c": 17.6, "beta": 112.8}, "sites": [["Al", "4e", 0.0109, 0.242, 0.1757], ["V", "4e", 0.2692, 0.2209, 0.4271], ["Te", "4e", 0.2024, 0.6657, 0.0684], ["Te", "4e", 0.3272, 0.7415, 0.7785], ["O", "4e", 0.0314, 0.0861, 0.5789], ["O", "4e", 0.0939, 0.0523, 0.8997], ["O", "4e", 0.0975, 0.5631, 0.2499], ["O", "4e", 0.2172, 0.5753, 0.8613], ["O", "4e", 0.2313, 0.0724, 0.214], ["O", "4e", 0.3297, 0.1094, 0.5326], ["O", "4e", 0.3684, 0.6019, 0.1794], ["O", "4e", 0.4411, 0.1307, 0.917]], "relaxed_in": "MS2", "starting_structure": "a measured one from the Crystallography Open Database", "before_relaxation": {"space_group": "P2_1/c", "cell": {"a": 7.935, "b": 4.841, "c": 17.697, "beta": 112.86}, "sites": [["Al", "4e", 0.0121, 0.2488, 0.1756], ["V", "4e", 0.2713, 0.2241, 0.4285], ["Te", "4e", 0.2065, 0.6642, 0.0697], ["Te", "4e", 0.3295, 0.7344, 0.7791], ["O", "4e", 0.0339, 0.0806, 0.5798], ["O", "4e", 0.0967, 0.0465, 0.9007], ["O", "4e", 0.0995, 0.5707, 0.2507], ["O", "4e", 0.2224, 0.5689, 0.8616], ["O", "4e", 0.2324, 0.0759, 0.2144], ["O", "4e", 0.3317, 0.1088, 0.534], ["O", "4e", 0.3723, 0.6117, 0.1797], ["O", "4e", 0.4444, 0.1263, 0.9202]]}}, "values": {"volume_Å3_per_atom": 12.99, "density_g_per_cm3": 4.91, "formation_energy_eV_per_atom": -1.899, "band_gap_eV": 2.94, "least_direct_gap_eV": 2.95, "magnetic_order": "none"}, "measured": ["Measured at 298 K: a = 7.935 Å, b = 4.841 Å, c = 17.697 Å and β = 112.86° (Bae et al., Inorganic Chemistry, 2016; COD 4344686). The relaxed volume is 0.5% smaller. In the measured cell, the relaxed fractional coordinates put every atom within 0.06 Å of its measured place."], "notes_on_the_results": {"notes": ["Relaxed AlVTe₂O₈: space group P2_1/c, 48 atoms in the primitive cell, 12.99 Å³ per atom, 4.91 g/cm³", "Neighbours: Al has 6 O at 1.81 to 2.02 Å [AlO₆ octahedron, uneven bonds, angles 80 to 99°]. V has 4 O at 1.62 to 1.81 Å [VO₄ tetrahedron, uneven bonds]. Te1 has 3 O (1 at 1.89, 1 at 1.91 and 1 at 1.92 Å) [TeO₃ trigonal pyramid]. Te2 has 4 O at 1.87 to 2.13 Å. O1 and O5 have 1 Te at 1.87 to 1.89 Å and 1 Al at 1.81 to 1.96 Å (Te–O–Al 132 to 135°). O2 has 1 V at 1.69 Å and 1 Al at 1.90 Å (V–O–Al 141°). O3 has 1 Te at 1.94 Å and 2 Al at 1.97 and 2.02 Å. O4 has 1 V at 1.78 Å, 1 Al at 1.89 Å (V–O–Al 123°) and 1 Te at 2.13 Å. O6 has 1 V at 1.81 Å and 1 Te at 1.92 Å (V–O–Te 125°). O7 has 2 Te at 1.91 and 2.04 Å (123° apart). O8 has 1 V at 1.62 Å. The shortest Al–V distance is 3.23 Å and Al–Al 3.61 Å.", "The strongest bonds, judged by their lengths, form layers, and the shortest contact between those is Te–O at 2.79 Å.", "Formation energy: −1.899 eV per atom, from fcc Al (space group Fm-3m), bcc V (space group Im-3m), trigonal Te (space group P3_121) and O₂ molecules.", "Magnetism: no moments survive from a start with parallel spins.", "Band gap (MS2): 2.94 eV, indirect, from a point near k = (0.34, 0, −0.41) to the zone-boundary point k = (0.5, 0, 0). At their nearest, the two edges' k-points lie 0.22 Å⁻¹ apart. The least direct gap is 2.95 eV, at a point near k = (0.47, 0, −0.55). Here k is in the reciprocal axes of the conventional cell."]}, "run_times": {"this_calculation": ["The learned potential PET-OMat, first guess at the structure, which DFT may not use (48 atoms): 19 s on 4 vCPUs (AMD EPYC).", "VASP, MS2 single point (48 atoms, 8 k-points, spin-polarised, light settings): 14 min on 16 vCPUs (AMD EPYC).", "The learned potential PET-OMat, finite-difference Hessian to precondition DFT's relaxation, 2 runs (48 atoms): 14 to 26 s each on 4 vCPUs.", "VASP, MS2 relaxation (48 atoms, 8 k-points, 7 steps): 46 min on 16 vCPUs (AMD EPYC).", "VASP, MS2 relaxation (48 atoms, 36 k-points, 3 steps): 29 min on 32 vCPUs (AMD EPYC).", "VASP, MS2 single point with band energies (48 atoms, 18 k-points, bands at 123 k-points): 93 min on 16 vCPUs (AMD EPYC).", "Together these used 56 vCPU-hours."]}}